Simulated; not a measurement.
{"formula": "Ce2NBr3", "space_group": "I4_1/a", "property": "band gap", "method": {"name": "HSE06, without phonons or spin–orbit coupling", "program": "dft", "known_error": "We have no test on such magnets, and in our tests on 44 magnetic insulators of 3d metals HSE06 missed the measured gap by 0.7 eV on average."}, "notes": ["The remaining notes are on the crystal's structure and ground state.", "r²SCAN+U can choose the wrong magnetic order, or give one to a crystal that really has none."], "caution": "The crystal's structure or ground state is in some doubt; see the notes after the results.", "structure": {"origin_choice": 2, "cell": {"a": 14.768, "c": 12.096}, "sites": [["Ce", "16f", 0.129, 0.0257, 0.2475], ["Ce", "16f", 0.1596, 0.4184, 0.449], ["N", "16f", 0.2211, 0.4937, 0.5989], ["Br", "16f", 0.0171, 0.0758, 0.6048], ["Br", "16f", 0.0418, 0.378, 0.8901], ["Br", "16f", 0.0804, 0.404, 0.1938]], "relaxed_in": "r²SCAN+U (U = 1 eV on Ce)", "starting_structure": "a measured one from the Crystallography Open Database"}, "values": {"band_gap_eV": 3.81, "gap_type": "direct", "valence_top_at": "Γ", "conduction_bottom_at": "Γ", "least_direct_gap_eV": 3.81, "sizes_of_the_largest_moments_within_atomic_spheres_μB": {"Ce": 0.94}}, "ground_state": {"method": "r²SCAN+U", "program": "dft", "energy_above_hull_meV_per_atom": 0, "band_gap_eV": 1.85, "magnetic_order": "antiferromagnetic", "kind_of_order_is_decided_in_this_method": false}, "notes_on_the_results": {"notes": ["The remaining notes are on the crystal's structure and ground state.", "Learned potentials relaxed some other structures of this formula and put them higher, and DFT didn't calculate them, so one may still be lower.", "The magnetic order is undecided, since the lowest states are too close to rank with confidence."]}, "run_times": {"this_property": ["HSE06 single point with band energies (48 atoms, 4 k-points, bands at 2 k-points, spin-polarised): 73 min on 32 vCPUs (AMD EPYC)."]}}